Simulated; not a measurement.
{"formula": "Ba2NiRuO6", "space_group": "R-3m", "property": "electric field gradients and quadrupole couplings", "method": {"name": "r²SCAN+U (U = 2.4 eV on Ni)", "program": "our DFT code", "known_error": "In our tests on 74 crystals, none a known magnet or with a U, 83 quadrupole couplings lay typically 10% from the measured ones, but small ones can be far off, and in four salts with nearly degenerate d orbitals Fe's Mössbauer splittings were mostly 1.6 to 3 times too large."}, "notes": ["The gradients are for atoms at rest. Vzz is the tensor's principal value of largest size. A coupling is the size of eQVzz/h, for the isotope's tabulated quadrupole moment Q (Stone, IAEA, INDC(NDS)-0833, 2021). A site's number counts its element's sites in the structure's order.", "The gradient at Ni is less sure than the known error says. In our repeats of gradients over 0.3 × 10²¹ V/m² that passed our other checks, our DFT code's and VASP's sizes differed by over a quarter at 17 of 48 sites of Ni and 12 of 44 of Ir, against 4% of all others.", "The gradients are those of the magnetic state, whose order, uneven filling of the orbitals or slight distortion can give a site a gradient or an asymmetry that the structure's symmetry forbids. Where it makes a site's atoms differ, the largest is given. An NQR line leaves out the hyperfine field of that order, which would split it.", "The remaining notes are on the crystal's structure and ground state.", "r²SCAN+U can choose the wrong magnetic order, or give one to a crystal that really has none."], "caution": "Some of these results are doubtful; see the notes after them.", "values": {"sites": {"Ba1": {"Vzz_1e21_V_per_m2": 1.42, "asymmetry": 0.0, "isotope": "137Ba", "quadrupole_coupling_size_MHz": 8.11, "highest_NQR_line_MHz": 4.06}, "Ba2": {"Vzz_1e21_V_per_m2": 1.59, "asymmetry": 0.0, "isotope": "137Ba", "quadrupole_coupling_size_MHz": 9.08, "highest_NQR_line_MHz": 4.54}, "Ni": {"Vzz_1e21_V_per_m2": -0.68, "asymmetry": 0.0, "isotope": "61Ni", "quadrupole_coupling_size_MHz": 2.68, "highest_NQR_line_MHz": 1.34}, "Ru1": {"Vzz_1e21_V_per_m2": -1.18, "asymmetry": 0.0, "isotope": "101Ru", "quadrupole_coupling_size_MHz": 13.1, "highest_NQR_line_MHz": 3.93}, "Ru2": {"Vzz_1e21_V_per_m2": -7.88, "asymmetry": 0.0, "isotope": "101Ru", "quadrupole_coupling_size_MHz": 87.6, "highest_NQR_line_MHz": 26.3}, "O1": {"Vzz_1e21_V_per_m2": 3.11, "asymmetry": 0.88, "Vzz_axis": "towards a neighbouring Ru", "isotope": "17O", "quadrupole_coupling_size_MHz": 1.92, "highest_NQR_line_MHz": 0.519}, "O2": {"Vzz_1e21_V_per_m2": 7.87, "asymmetry": 0.07, "Vzz_axis": "along its bonds to Ni and Ru", "isotope": "17O", "quadrupole_coupling_size_MHz": 4.87, "highest_NQR_line_MHz": 1.46}}}, "structure": {"cell": {"a": 5.735, "c": 28.278}, "sites": [["Ba", "6c", 0, 0, 0.1266], ["Ba", "6c", 0, 0, 0.2871], ["Ni", "6c", 0, 0, 0.4083], ["Ru", "3a", 0, 0, 0], ["Ru", "3b", 0, 0, 0.5], ["O", "18h", 0.1542, 0.8458, 0.4588], ["O", "18h", 0.1589, 0.8411, 0.0389]], "relaxed_in": "r²SCAN+U (U = 2.4 eV on Ni)", "starting_structure": "a calculated one from the Alexandria database"}, "ground_state": {"method": "r²SCAN+U", "program": "our DFT code", "energy_above_hull_meV_per_atom": 31, "magnetic_order": "ferromagnetic"}, "notes_on_the_results": {"notes": ["By Löwdin's projections, O1's p orbital along the axis of Vzz holds 1.58 electrons, and the two across it 1.66 each on average; O2's p orbital along the axis of Vzz holds 1.55 electrons, and the two across it 1.70 each on average. These counts move charge from anions to cations, so they compare only between sites with like neighbours, and to about 0.03 electron. In our tests an imbalance of under 0.2 electron followed the gradient poorly.", "At Ba1, Ba2, Ni, Ru1 and Ru2, a coarser mesh of k-points may change the gradient by up to a quarter, or by 0.04 × 10²¹ V/m² where it is small.", "Where the asymmetry is near 1, Vzz's sign and axis say little.", "The remaining notes are on the crystal's structure and ground state.", "Another structure of this formula, one from Alexandria in space group Fm-3m, lies 9 meV per atom below the crystal.", "The Ru ions lie on a symmetry axis and, by a rough count from the net moment, may have their d level partly filled. Uniform strains that split it led to no clearly lower state, but no run started from a Jahn–Teller distortion that alternates from ion to ion. So r²SCAN+U could have missed a gap that needs such a distortion, or an order of the orbitals or charges.", "The electrons with a U may settle in several states, and this is the lowest that a search found in this cell.", "The crystal comes out as a metal with its U, which suits insulators: a U favours moments, and an order of charges or orbitals that would open a gap can be missed.", "The ground state leaves out spin–orbit coupling, which is strong on Ru, and can change or remove the moments, and with them the order and any gap."]}, "run_times": {"this_property": ["Our DFT code, r²SCAN+U single point with electric field gradients, 2 runs (20 atoms, spin-polarised): 39 s (392 k-points) and 75 s (864 k-points) on 16 vCPUs (AMD EPYC).", "Our DFT code, r²SCAN+U single point (20 atoms, 512 k-points, spin-polarised): 71 s on 16 vCPUs (AMD EPYC).", "Together these used 49 vCPU-minutes."]}}